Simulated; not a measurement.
{"formula": "Tl2MnGeTe4", "space_group": "I-42m", "property": "Bader charges", "method": {"name": "r²SCAN+rVV10, with Bader's analysis of the density", "program": "our DFT code", "known_error": "In our tests on over 100 crystals, our DFT code's and VASP's mean charges of an element differed by 0.01 e in the median, and by about 0.3 e at most, in perchlorates, where our DFT code's match a calculation with all the electrons."}, "notes": ["A Bader charge is not an oxidation state: in a salt it's usually smaller, and in an alloy it also counts how the atoms share the space.", "Our own script averages the atoms' charges, and gives any maximum of the density on a bond between two like atoms of a non-metal or metalloid to those atoms.", "The values leave out spin–orbit coupling.", "The remaining notes are on the crystal's structure and ground state.", "Without a U, the gap in r²SCAN+rVV10 of a compound with moments on an open d shell can be several times too narrow.", "With spin–orbit coupling a gap in r²SCAN+rVV10 is usually too narrow, so it needn't be nearer the real one than the gap without.", "r²SCAN+rVV10 can choose the wrong magnetic order, or give one to a crystal that really has none."], "caution": "The crystal's structure or ground state is in some doubt; see the notes after the results.", "values": {"mean_charges_e": {"Tl": 0.48, "Mn": 0.95, "Ge": 0.43, "Te": -0.59}, "mean_basin_volumes_Å3": {"Tl": 28.8, "Mn": 16.4, "Ge": 19.4, "Te": 38.7}}, "structure": {"cell": {"a": 8.46, "c": 6.931}, "sites": [["Tl", "4c", 0, 0.5, 0], ["Mn", "2a", 0, 0, 0], ["Ge", "2b", 0, 0, 0.5], ["Te", "8i", 0.1711, 0.1711, 0.265]], "relaxed_in": "r²SCAN+rVV10", "starting_structure": "a measured one from the Crystallography Open Database"}, "ground_state": {"method": "r²SCAN+rVV10", "program": "our DFT code", "energy_above_hull_meV_per_atom": 0, "magnetic_order": "antiferromagnetic"}, "notes_on_the_results": {"notes": ["The remaining notes are on the crystal's structure and ground state.", "A non-collinear magnetic order, of which none was calculated, is likely to be lower.", "In its magnetic order, a distortion shifts atoms by up to 0.02 Å, which is averaged out in the structure that is given."]}, "run_times": {"this_property": ["Our DFT code, r²SCAN+rVV10 single point with Bader charges (16 atoms, 108 k-points, spin-polarised): 47 s on 16 vCPUs (AMD EPYC)."]}}